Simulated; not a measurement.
{"formula": "C2HAgN4O2", "space_group": "P2_1/c", "property": "orbital make-up of the electronic states", "method": {"name": "r²SCAN+rVV10, with Löwdin's projections of the states", "program": "our DFT code", "known_error": "In our tests on 61 crystals, our DFT code and VASP agreed within 0.05 eV on a centre and 1 point on a share nine times in ten, but another choice of orbitals often changes a share by 10 to 60% of itself, and typically moves a centre by 0.1 eV, or by 0.3 for an early metal's d and 0.7 for a metal's p."}, "notes": ["Our DFT code projects the states on free atoms' orbitals, made orthogonal by Löwdin's method, and our own script averages over energy, so counts and shares are approximate.", "A shell's centre is the mean energy of the middle 80% of its filled states, over all its element's atoms, and its marks are the means around their 10% and 90% points. Its count includes its share of the bonds, so a formally empty shell has one too.", "Energies are from the valence-band top, and states are counted down to −12 eV. A shell may have gaps between its marks, so its centre is a mean and needn't be a level. Weight in a distant band can pull a mark far out, and the centre too.", "The shares of the highest filled and the lowest empty state are means over any states that are degenerate with them. Those within 0.3 eV can differ, since a flatter band nearby can outweigh that state.", "The rest of the states lies in shells that aren't named, such as most elements' outer s, or in no orbital, as between the atoms. Most metals' empty p shells aren't projected on, so their neighbours' counts and shares take in part of that weight.", "The remaining notes are on the crystal's structure and ground state.", "r²SCAN+rVV10 puts Cu's and Ag's filled d levels too high, so such a compound's gap is typically 0.6 to 1.1 eV too narrow, and can close."], "caution": "Some of these results are doubtful; see the notes after them.", "structure": {"cell": {"a": 3.337, "b": 11.471, "c": 11.364, "beta": 91.51}, "sites": [["Ag", "4e", 0.1324, 0.1237, 0.1291], ["C", "4e", 0.0577, 0.1176, 0.7465], ["C", "4e", 0.2939, 0.233, 0.8702], ["O", "4e", 0.4051, 0.6734, 0.9748], ["O", "4e", 0.49, 0.5793, 0.1398], ["N", "4e", 0.0957, 0.0591, 0.8484], ["N", "4e", 0.1765, 0.2285, 0.7564], ["N", "4e", 0.2492, 0.134, 0.9292], ["N", "4e", 0.4743, 0.1663, 0.4222], ["H", "4e", 0.0566, 0.5786, 0.8338]], "relaxed_in": "r²SCAN+rVV10", "starting_structure": "a measured one from the Crystallography Open Database"}, "values": {"filled_shells": {"Ag 4d": {"electrons_per_atom": 9.8, "centre_eV": -1.69, "lower_mark_eV": -3.7, "upper_mark_eV": -0.5}, "C 2p": {"electrons_per_atom": 2.2, "centre_eV": -5.61, "lower_mark_eV": -10.4, "upper_mark_eV": -1.4}, "O 2p": {"electrons_per_atom": 4.4, "centre_eV": -4.23, "lower_mark_eV": -9.1, "upper_mark_eV": -1.9}, "N 2p": {"electrons_per_atom": 3.1, "centre_eV": -5.53, "lower_mark_eV": -10.0, "upper_mark_eV": -1.5}, "H 1s": {"electrons_per_atom": 0.7, "centre_eV": -7.12, "lower_mark_eV": -10.9, "upper_mark_eV": -5.0}}, "shares_within_0.3_eV_of_the_valence_band_top_percent": {"Ag 4d": 56, "N 2p": 25, "C 2p": 4, "O 2p": 3, "the rest": 12}, "shares_within_0.3_eV_of_the_conduction_band_bottom_percent": {"N 2p": 48, "O 2p": 43, "C 2p": 3, "Ag 4d": 2, "the rest": 4}, "shares_of_the_highest_filled_state_percent": {"Ag 4d": 55, "N 2p": 25, "C 2p": 4, "O 2p": 3, "the rest": 12}, "shares_of_the_lowest_empty_state_percent": {"N 2p": 48, "O 2p": 41, "Ag 4d": 3, "C 2p": 2, "the rest": 6}}, "ground_state": {"method": "r²SCAN+rVV10", "program": "our DFT code", "energy_above_hull_meV_per_atom": 549, "magnetic_order": "none"}, "notes_on_the_results": {"notes": ["What a shell has below the lowest energy that is counted, as in the 2s bands of N, O and F, is left out, so its count can be short. That limit may run through a band here, so the marks and centres of C 2p and H 1s may depend on it.", "The remaining notes are on the crystal's structure and ground state.", "Its volume ends 8% smaller and its cell's a ends 7% shorter than in the measured structure from which it began. The calculation leaves out thermal and zero-point expansion."]}, "run_times": {"this_property": ["Our DFT code, r²SCAN+rVV10 single point with density of states (40 atoms, 72 k-points, 425-point k-mesh for the density of states): 73 s on 16 vCPUs (AMD EPYC)."]}}